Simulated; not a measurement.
{"formula": "C24H16N2", "space_group": "Cm", "property": "effective masses", "method": {"name": "r²SCAN+rVV10 without spin–orbit coupling or phonons, as the bare bands' conductivity masses, averaged over each edge's carriers at 300 K", "program": "The DFT code and BoltzTraP2 26.3.1"}, "notes": ["A carrier's mass is the harmonic mean over directions.", "The distance to the next band is the least at one k-point, among the states within 0.1 eV of the edge.", "A density-of-states mass gives the effective density of states at 300 K, and can lie under the conductivity mass where a band isn't parabolic.", "Values are capped at 50 mₑ. A heavier mass is only rough, and the interpolation's noise can make it far too light.", "Coordinates of k are in the reciprocal axes of the conventional cell.", "The remaining notes are on the crystal's structure and ground state.", "In a crystal of molecules, the gap in r²SCAN+rVV10 was typically 35 to 45% narrower than by G₀W₀ in our tests."], "structure": {"cell": {"a": 8.63, "b": 24.317, "c": 3.8, "beta": 103.31}, "sites": [["C", "2a", 0, 0, 0], ["C", "2a", 0.2946, 0, 0.8251], ["C", "4b", 0.0171, 0.3322, 0.874], ["C", "4b", 0.0636, 0.4201, 0.1904], ["C", "4b", 0.0732, 0.0495, 0.9565], ["C", "4b", 0.1794, 0.3192, 0.0114], ["C", "4b", 0.2206, 0.4063, 0.3192], ["C", "4b", 0.2218, 0.0501, 0.8691], ["C", "4b", 0.2525, 0.1893, 0.5461], ["C", "4b", 0.2798, 0.3557, 0.2271], ["C", "4b", 0.2935, 0.1037, 0.8116], ["C", "4b", 0.4089, 0.2045, 0.659], ["C", "4b", 0.458, 0.1157, 0.9578], ["H", "2a", 0.4062, 0, 0.7404], ["H", "2a", 0.8856, 0, 0.0729], ["H", "4b", 0.0183, 0.4581, 0.2739], ["H", "4b", 0.0182, 0.0883, 0.9957], ["H", "4b", 0.1663, 0.217, 0.3825], ["H", "4b", 0.2232, 0.2798, 0.941], ["H", "4b", 0.2996, 0.4341, 0.4993], ["H", "4b", 0.4048, 0.3462, 0.3336], ["H", "4b", 0.449, 0.2444, 0.588], ["N", "4b", 0.1947, 0.1401, 0.6195]], "relaxed_in": "r²SCAN+rVV10", "starting_structure": "a measured one from the Crystallography Open Database"}, "values": {"electron_mass_mₑ": 9.9, "electron_masses_by_direction_mₑ": {"at 18° from [101]": 6.0, "at 25° from [10−1]": 11, "along b": 24}, "electron_density_of_states_mass_mₑ": 9.5, "effective_density_of_conduction_states_at_300_K_per_cm3": 7.4e+20, "conduction_bottom_at": "zone-boundary point k = (0, 0, 0.5)", "distance_to_the_next_conduction_band_eV": 0.0, "hole_mass_mₑ": "over 50", "hole_masses_by_direction_mₑ": {"along c": "over 50", "along b": "over 50", "normal to the bc plane": "over 50"}, "hole_density_of_states_mass_mₑ": 22, "effective_density_of_valence_states_at_300_K_per_cm3": 2.5e+21, "valence_top_at": "near k = (0.09, 0, 0.25)", "distance_to_the_next_valence_band_eV": 0.06}, "ground_state": {"method": "r²SCAN+rVV10", "program": "dft", "energy_above_hull_meV_per_atom": 182, "magnetic_order": "none"}, "notes_on_the_results": {"notes": ["Holes, whose edge lies at a point near k = (0.09, 0, 0.25): 53 mₑ along c, 100 along b and 160 normal to the bc plane, with a harmonic mean of 86. Their density-of-states mass, with all bands and valleys, is 21.8 mₑ. At the edge's own wavevector, the next band lies 0.17 eV lower. Among the states within 0.1 eV of the edge, that vertical distance falls to about 0.06 eV."], "on_the_method": {"known_error": "We have no test on crystals of molecules or on bands as narrow as its electrons' and holes', whose masses depend strongly on the functional, and whose real carriers often hop as small polarons."}}, "run_times": {"this_property": ["r²SCAN+rVV10 single point with band energies, 5 runs (42 atoms, 36 k-points): from 13 s (bands at 1 k-point) to 85 s (bands at 320 k-points) on 16 vCPUs (Intel Xeon), summing to 4.1 min.", "BoltzTraP2, band interpolation and Boltzmann transport (42 atoms, 5 bands, 214 irreducible k-points): 3 s on 4 vCPUs (AMD EPYC).", "Together these used 66 vCPU-minutes."]}}